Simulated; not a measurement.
{"formula": "Na6Be8O11", "space_group": "P-1", "property": "phonon spectrum", "method": {"name": "harmonic phonons by finite displacements in r²SCAN", "program": "The DFT code for the forces and phonopy 4.13 for the interpolation, with our own scripts for the force constants and sums", "known_error": "In our tests of r²SCAN on insulators without moments, the highest optical frequency at Γ, without any longitudinal shift, was typically 1.3% from the measured one (91 crystals) and the entropy at 298 K 1.2% (62), with nine in ten within about 6 and 4%, but one soft polar mode was 30% too low."}, "notes": ["The force constants are from frozen waves at 8 distinct wavevectors, on a superlattice that is at least 10 Å across.", "The LO–TO splitting is from Born charges and ε∞ found by perturbation theory with r²SCAN.", "The optical frequencies at Γ are without the shift of the longitudinal modes.", "The sums over the modes are given whether or not the crystal survives to each temperature, and leave out anharmonicity and thermal expansion.", "An instability between the calculated wavevectors could be missed, as could a weak one to a uniform strain.", "The Debye temperature is that of a Debye spectrum with the same mean frequency, and can lie far from the usual one, which rests on the sound waves.", "The dispersion's lines are in the reciprocal axes of the conventional cell, and run from Γ up to the wave that doubles the primitive cell. A point with * is interpolated, which is least sure for the lowest branches, and can make a real mode imaginary. At ζ = 0 the longitudinal modes have their shift for that direction.", "Wavevectors q are in the reciprocal axes of the conventional cell.", "The remaining notes are on the crystal's structure and ground state.", "The gap in r²SCAN is typically 20 to 30% too narrow, by our tests."], "values": {"has_imaginary_modes": false, "highest_frequency_cm-1": 1161, "optical_frequencies_at_gamma_cm-1": [60, 73, 105, 107, 118, 123, 144, 152, 153, 156, 172, 177, 177, 192, 201, 202, 217, 222, 229, 233, 249, 254, 265, 270, 277, 283, 301, 332, 337, 364, 370, 378, 387, 410, 416, 427, 435, 495, 496, 505, 523, 532, 554, 572, 582, 588, 591, 596, 607, 612, 646, 651, 654, 685, 694, 702, 769, 783, 805, 851, 858, 876, 914, 939, 957, 985, 1007, 1010, 1029, 1039, 1053, 1100], "highest_longitudinal_frequency_at_gamma_cm-1": 1161, "frequencies_at_zone_boundary_cm-1": {"q = (0, 1/2, 0)": [44, 54, 88, 89, 103, 114, 118, 127, 139, 149, 150, 153, 164, 171, 172, 190, 192, 198, 202, 214, 216, 221, 236, 245, 248, 259, 279, 283, 299, 307, 319, 325, 332, 356, 381, 394, 404, 427, 453, 458, 477, 483, 501, 515, 534, 542, 565, 569, 588, 591, 595, 612, 621, 643, 660, 681, 693, 702, 737, 770, 775, 823, 836, 884, 892, 933, 955, 976, 983, 995, 1015, 1035, 1055, 1098, 1108], "q = (1/2, 0, 1/2)": [49, 75, 78, 91, 110, 111, 117, 125, 134, 135, 145, 153, 154, 170, 177, 185, 193, 201, 209, 215, 222, 230, 233, 239, 253, 261, 267, 278, 288, 306, 327, 335, 363, 365, 378, 380, 410, 418, 425, 427, 491, 496, 503, 523, 523, 559, 575, 584, 586, 591, 597, 614, 621, 641, 657, 664, 686, 696, 704, 776, 785, 801, 839, 872, 893, 926, 935, 969, 986, 1002, 1008, 1040, 1044, 1070, 1105], "q = (1/2, 0, 0)": [50, 76, 89, 92, 100, 118, 122, 131, 136, 144, 151, 157, 160, 166, 168, 179, 190, 205, 206, 212, 223, 231, 238, 247, 249, 254, 268, 268, 296, 296, 317, 336, 336, 354, 390, 393, 408, 419, 421, 465, 477, 489, 502, 506, 532, 556, 571, 581, 585, 591, 606, 609, 630, 645, 664, 682, 687, 696, 701, 749, 775, 807, 846, 874, 888, 926, 947, 959, 998, 1005, 1020, 1033, 1035, 1076, 1100], "q = (1/2, 1/2, 0)": [52, 76, 90, 112, 114, 116, 132, 135, 138, 154, 156, 163, 163, 170, 177, 186, 194, 196, 200, 218, 221, 228, 237, 243, 252, 260, 264, 264, 286, 302, 309, 328, 328, 354, 374, 376, 410, 442, 448, 456, 464, 468, 514, 516, 530, 551, 554, 574, 582, 593, 603, 604, 611, 647, 654, 690, 694, 704, 737, 752, 786, 843, 845, 860, 895, 913, 944, 979, 1000, 1010, 1017, 1018, 1032, 1076, 1112], "q = (0, 1/2, 1/2)": [53, 66, 98, 99, 106, 108, 123, 123, 139, 141, 147, 150, 160, 165, 176, 180, 196, 201, 204, 224, 227, 229, 236, 253, 258, 262, 273, 273, 295, 304, 315, 319, 333, 351, 380, 385, 416, 449, 452, 459, 461, 465, 515, 521, 528, 550, 564, 575, 585, 590, 599, 606, 616, 645, 651, 691, 696, 700, 739, 752, 787, 828, 830, 892, 904, 929, 934, 970, 992, 1004, 1015, 1029, 1063, 1076, 1119], "q = (0, 0, 1/2)": [59, 65, 86, 88, 95, 98, 107, 121, 131, 135, 142, 155, 166, 169, 178, 181, 187, 202, 208, 214, 223, 225, 232, 239, 256, 263, 268, 282, 300, 307, 326, 333, 340, 354, 392, 397, 414, 422, 430, 471, 483, 491, 503, 510, 529, 553, 575, 584, 586, 591, 601, 615, 634, 643, 653, 678, 686, 696, 699, 749, 775, 807, 859, 878, 914, 936, 950, 961, 997, 1001, 1021, 1043, 1043, 1057, 1130], "q = (1/2, 1/2, 1/2)": [60, 76, 88, 107, 115, 123, 124, 136, 142, 145, 154, 166, 169, 176, 179, 189, 193, 198, 207, 212, 217, 223, 242, 243, 251, 254, 258, 272, 297, 306, 310, 326, 329, 355, 378, 392, 399, 413, 449, 456, 476, 477, 499, 512, 534, 540, 564, 565, 584, 589, 600, 605, 627, 652, 662, 680, 691, 704, 738, 767, 778, 840, 843, 876, 877, 924, 942, 971, 982, 1014, 1017, 1026, 1040, 1069, 1115]}, "dispersion_cm-1": {"(ζ, 0, 0)": {"ζ = 0": [0, 0, 0, 62, 73, 107, 118, 118, 125, 144, 152, 153, 157, 172, 177, 179, 192, 201, 209, 217, 222, 229, 233, 254, 258, 265, 275, 283, 300, 308, 332, 341, 370, 371, 384, 387, 410, 416, 429, 435, 495, 496, 505, 523, 532, 555, 572, 583, 591, 595, 596, 609, 612, 646, 653, 654, 685, 695, 702, 773, 783, 805, 855, 876, 886, 915, 939, 960, 985, 1010, 1025, 1039, 1053, 1070, 1110], "ζ = 1/4*": [47, 63, 70, 76, 93, 106, 117, 123, 138, 143, 149, 154, 158, 165, 175, 179, 183, 199, 203, 220, 223, 227, 236, 247, 252, 265, 273, 280, 301, 307, 323, 331, 358, 360, 382, 390, 409, 415, 429, 450, 487, 499, 505, 510, 531, 555, 573, 582, 587, 593, 599, 610, 626, 643, 657, 667, 686, 696, 702, 767, 774, 806, 852, 875, 887, 919, 943, 958, 993, 1009, 1029, 1035, 1038, 1072, 1105], "ζ = 1/2": [50, 76, 89, 92, 100, 118, 122, 131, 136, 144, 151, 157, 160, 166, 168, 179, 190, 205, 206, 212, 223, 231, 238, 247, 249, 254, 268, 268, 296, 296, 317, 336, 336, 354, 390, 393, 408, 419, 421, 465, 477, 489, 502, 506, 532, 556, 571, 581, 585, 591, 606, 609, 630, 645, 664, 682, 687, 696, 701, 749, 775, 807, 846, 874, 888, 926, 947, 959, 998, 1005, 1020, 1033, 1035, 1076, 1100]}, "(0, ζ, 0)": {"ζ = 0": [0, 0, 0, 61, 73, 107, 114, 118, 128, 147, 152, 155, 169, 172, 177, 178, 192, 201, 203, 217, 222, 229, 243, 250, 254, 265, 271, 280, 283, 304, 332, 337, 365, 370, 381, 387, 410, 416, 427, 442, 495, 496, 505, 523, 533, 555, 572, 584, 588, 591, 596, 608, 612, 646, 651, 654, 685, 702, 722, 781, 794, 805, 858, 876, 886, 939, 943, 974, 985, 1007, 1010, 1039, 1053, 1093, 1117], "ζ = 1/4*": [34, 50, 66, 78, 104, 108, 117, 119, 135, 142, 149, 158, 164, 168, 178, 186, 194, 199, 203, 207, 222, 224, 233, 246, 249, 259, 261, 274, 309, 311, 317, 334, 351, 368, 385, 397, 411, 418, 425, 457, 476, 488, 509, 525, 539, 546, 564, 571, 587, 592, 596, 608, 627, 634, 654, 678, 690, 700, 729, 774, 781, 821, 851, 864, 898, 935, 951, 972, 983, 997, 1022, 1041, 1046, 1097, 1113], "ζ = 1/2": [44, 54, 88, 89, 103, 114, 118, 127, 139, 149, 150, 153, 164, 171, 172, 190, 192, 198, 202, 214, 216, 221, 236, 245, 248, 259, 279, 283, 299, 307, 319, 325, 332, 356, 381, 394, 404, 427, 453, 458, 477, 483, 501, 515, 534, 542, 565, 569, 588, 591, 595, 612, 621, 643, 660, 681, 693, 702, 737, 770, 775, 823, 836, 884, 892, 933, 955, 976, 983, 995, 1015, 1035, 1055, 1098, 1108]}, "(0, 0, ζ)": {"ζ = 0": [0, 0, 0, 73, 85, 105, 107, 118, 124, 144, 152, 155, 159, 172, 177, 184, 192, 201, 208, 217, 222, 229, 234, 254, 257, 265, 275, 283, 294, 302, 332, 337, 368, 370, 387, 387, 410, 416, 427, 436, 496, 498, 505, 523, 532, 556, 572, 587, 591, 591, 596, 612, 615, 646, 653, 654, 685, 694, 702, 774, 785, 805, 856, 876, 914, 936, 939, 972, 985, 1010, 1023, 1039, 1044, 1053, 1132], "ζ = 1/4*": [34, 49, 72, 82, 90, 102, 107, 114, 128, 139, 148, 149, 156, 173, 177, 183, 189, 200, 211, 217, 224, 229, 241, 244, 253, 258, 275, 282, 301, 307, 328, 330, 355, 359, 390, 394, 413, 418, 430, 450, 490, 501, 505, 513, 528, 554, 574, 586, 587, 592, 600, 615, 624, 644, 653, 664, 685, 695, 701, 767, 775, 807, 858, 877, 914, 935, 945, 966, 992, 1005, 1022, 1042, 1044, 1054, 1131], "ζ = 1/2": [59, 65, 86, 88, 95, 98, 107, 121, 131, 135, 142, 155, 166, 169, 178, 181, 187, 202, 208, 214, 223, 225, 232, 239, 256, 263, 268, 282, 300, 307, 326, 333, 340, 354, 392, 397, 414, 422, 430, 471, 483, 491, 503, 510, 529, 553, 575, 584, 586, 591, 601, 615, 634, 643, 653, 678, 686, 696, 699, 749, 775, 807, 859, 878, 914, 936, 950, 961, 997, 1001, 1021, 1043, 1043, 1057, 1130]}}, "density_of_states": {"bin_width_cm-1": 100, "percent_of_modes": [5, 18, 15, 9, 8, 11, 9, 5, 5, 6, 7, 1]}, "mean_frequency_cm-1": 476, "mean_frequency_by_element_cm-1": {"Na": 182, "Be": 705, "O": 469}, "debye_temperature_of_the_mean_frequency_K": 912, "widest_gap_cm-1": 10, "branch_groups": [{"branches": 59, "range_cm-1": [0, 739], "kinetic_energy_percent": {"O": 48, "Na": 30, "Be": 21}}, {"branches": 16, "range_cm-1": [749, 1161], "kinetic_energy_percent": {"Be": 71, "O": 28}}], "zero_point_energy_meV_per_atom": 88.5, "vibrational_free_energy_meV_per_atom": {"50 K": 88, "100 K": 87, "200 K": 80, "298 K": 66, "600 K": -7, "1000 K": -156}, "vibrational_entropy_J_per_K_mol_atoms": {"50 K": 1.0, "100 K": 4.0, "200 K": 10.4, "298 K": 16.1, "600 K": 29.7, "1000 K": 41.3}, "isochoric_heat_capacity_J_per_K_mol_atoms": {"50 K": 2.4, "100 K": 6.4, "200 K": 12.4, "298 K": 16.4, "600 K": 21.8, "1000 K": 23.7}, "isochoric_specific_heat_at_298_K_J_per_g_K": 1.06, "mean_on_site_force_constant_N_per_m": {"Na": 54, "Be": 304, "O": 268}, "rms_displacement_along_one_axis_at_298_K_Å": {"Na": 0.137, "Be": 0.09, "O": 0.1}, "rms_displacement_along_one_axis_at_0_K_Å": {"Na": 0.07, "Be": 0.061, "O": 0.059}, "rms_displacement_by_axis_at_298_K_Å": {"Na": {"a": 0.123, "b": 0.131, "c": 0.149}, "Be": {"a": 0.094, "b": 0.082, "c": 0.095}, "O": {"a": 0.106, "b": 0.084, "c": 0.11}}}, "structure": {"cell": {"a": 5.204, "b": 6.379, "c": 8.228, "alpha": 103.01, "beta": 94.43, "gamma": 103.22}, "sites": [["Na", "2i", 0.0337, 0.2584, 0.5812], ["Na", "2i", 0.1949, 0.7701, 0.7822], ["Na", "2i", 0.2208, 0.3866, 1.0003], ["Be", "2i", 0.1658, 0.9751, 0.1524], ["Be", "2i", 0.4447, 0.429, 0.3638], ["Be", "2i", 0.4642, 0.735, 0.2549], ["Be", "2i", 0.4763, 0.1364, 0.4493], ["O", "1a", 0, 0, 0], ["O", "2i", 0.2136, 0.7462, 0.149], ["O", "2i", 0.2589, 0.1723, 0.3115], ["O", "2i", 0.3311, 0.6124, 0.4914], ["O", "2i", 0.3633, 0.0501, 0.613], ["O", "2i", 0.4273, 0.4762, 0.7814]], "relaxed_in": "r²SCAN", "starting_structure": "a measured one from the Crystallography Open Database"}, "ground_state": {"method": "r²SCAN", "program": "dft", "energy_above_hull_meV_per_atom": 4, "magnetic_order": "none"}, "notes_on_the_results": {"notes": ["The zone's boundary is listed only where a wave doubles the cell. The softest mode there has 62% of its kinetic energy on Na and 34% on O. Na moves furthest."]}, "run_times": {"this_property": ["r²SCAN single point, 356 runs: from 5 s (25 atoms, 48 k-points) to 26 s (50 atoms, 24 k-points) on 16 vCPUs, summing to 79 min.", "r²SCAN DFPT permittivity and Born charges with their ground state (25 atoms, 48 k-points, further k-points of its own for the field's response): 16 s on 16 vCPUs (AMD EPYC).", "phonopy, phonon spectrum and thermal properties from given force constants (25 atoms): 14 s on 4 vCPUs (AMD EPYC).", "phonopy, phonon density of states from given force constants (25 atoms): 5 s on 4 vCPUs (AMD EPYC).", "phonopy, phonon dispersion from given force constants (25 atoms): 2 s on 4 vCPUs (AMD EPYC).", "Together these used 21 vCPU-hours."]}}